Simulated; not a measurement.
{"formula": "BaHf(BO3)2", "space_group": "R-3c", "property": "point defect", "of": {"defect": "K on Ba's site"}, "method": {"name": "r²SCAN supercell at one k-point, searched from several starting structures in PBEsol, relaxed in VASP, given its energies by single points in our DFT code, corrected for its size, and set against HSE06's band edges", "program": "VASP 6.6.1 for the supercells' structures, with our DFT code for their energies, our DFT code for the band edges and the permittivity, and pydefect 0.10.1 for the correction", "known_error": "Twenty-four acceptors' levels were 0.26 eV from measured ones on average, and mostly too deep, and localised holes were up to 0.8 eV too deep; formation energies were 0.5 eV off for Schottky and Frenkel pairs, nearly all in halides, and a like calculation of neutral oxygen vacancies was 0.8 eV off. All those tests but the oxygen vacancies' had VASP's energies for the supercells, and not our DFT code's. The cells weren't relaxed again in our DFT code, which would usually change the energies only slightly. A capture's relaxation and emission peak are more sensitive to that."}, "notes": ["Charges from +1 to −1 were calculated, in a supercell of 80 atoms whose images lie 10.3 Å apart. There, at one mean-value k-point, away from Γ, VASP relaxed eight defect structures with PBEsol, and then, with r²SCAN, the best at each charge that the defect held. A relaxation stops, often at its first step in the second functional, once it is predicted to gain under 4 meV more in the first or 8 meV in the second, and that gain is counted. One that runs out of steps may have up to 50 meV left. The size correction (after Kumagai and Oba) uses a static permittivity of 11.3 to 12.9 by axis.", "The remaining notes are on the crystal's structure and ground state.", "The gap in r²SCAN is typically 20 to 30% too narrow, by our tests."], "caution": "Some of these results are doubtful; see the notes after them.", "values": {"host_band_gap_eV": 6.59, "stable_charges": [0, -1], "further_charges_may_be_stable": true, "transition_levels": [{"charges": "0/-1", "above_valence_band_eV": 1.1, "below_conduction_band_eV": 5.49, "kind": "hole localised at the defect"}], "formation_energy_with_fermi_level_at_valence_band_top_eV": {"0": 1.54, "-1": 2.64}, "formation_energy_with_fermi_level_in_mid_gap_eV": -0.66, "growth_for_these_energies": {"favours_the_defect": "most", "chemical_potentials_from_elements_at_0_K_eV": {"K": -2.93, "Ba": -6.35}, "in_equilibrium_with": ["O₂ gas at 1000 K and 1 bar", "solid HfO₂ from the Materials Project", "solid K₂B₄O₇ from the Materials Project"]}, "unpaired_electrons": {"0": 1, "-1": 0}, "capture_of_a_carrier": {"charge_before": 0, "captures": "electron", "zero_phonon_line_eV": 5.49, "relaxation_energy_eV": 1.4, "mean_phonon_energy_meV": 78, "huang_rhys_factor": null, "classical_barrier_to_nonradiative_capture_eV": 3.01, "emission_peak_if_radiative_eV": 4.1, "emission_width_at_300_K_eV": 0.82}}, "structure": {"cell": {"a": 5.155, "c": 33.952}, "sites": [["Ba", "6a", 0, 0, 0.25], ["Hf", "6b", 0, 0, 0], ["B", "12c", 0, 0, 0.1312], ["O", "36f", 0.0334, 0.4593, 0.2971]], "relaxed_in": "r²SCAN", "starting_structure": "a measured one from the Crystallography Open Database"}, "ground_state": {"method": "r²SCAN", "program": "our DFT code", "energy_above_hull_meV_per_atom": 0, "magnetic_order": "none"}, "notes_on_the_results": {"notes": ["Aligned by the mean electrostatic potential, HSE06's valence-band top lies 0.81 eV below r²SCAN's, and its conduction-band bottom 0.39 eV above r²SCAN's, whose gap is 5.40 eV with the supercell's settings. These values leave out spin–orbit coupling, which narrows the ground state's gap by 0.02 eV. Unless it is said below, a deep level stays put while those edges move, so its depth changes by that edge's shift.", "The formation energies and levels are from single points in our DFT code with r²SCAN, at the same k-point, on the structures that VASP relaxed: the perfect cell's and the defect's at charges of +1, 0 and −1, and also as the trapped hole distorts it. The elements' energies are our DFT code's too, as the chemical potentials are. The structures, the spins, the orbitals that decide which states count and the relaxation that follows a capture are VASP's. So are r²SCAN's own gap and band edges above, and the energy by which the perfect crystal traps a carrier, which therefore compares only roughly with the energies here.", "At the level (0/−1) the hole is localised on a single O (one with 1 B, 1 Ba, 1 Hf and 1 K neighbours). Its energy is taken from the orbital that it empties, in the distorted cell with that orbital filled, since r²SCAN would spread it out, and moves with the valence-band top from r²SCAN to HSE06. It isn't known whether the defect can turn positive, since no starting structure put a second hole into the first one's distortion.", "At a charge of −1, it has 12 O at 2.84 to 3.34 Å and 6 B at 3.40 Å, where Ba had 12 O at 2.79 to 3.29 Å and 6 B at 3.39 Å. At a charge of 0 the defect has the localised hole. 61% of its orbital is on one O, with 28% in all on two more O nearby. The first O's bond to B, of 1.36 Å, lengthens by 0.02 Å, its bond to Hf, of 2.03 Å, lengthens by 0.21 Å, its bond to K, of 2.85 Å, lengthens by 0.17 Å, and its bond to Ba, of 3.30 Å, lengthens by 0.12 Å.", "At a charge of 0 the defect can capture an electron from the conduction-band bottom, which frees 5.49 eV. The atoms then move, by 4.3 amu^½ Å in mass-weighted distance, and give 1.40 eV to phonons, so the emission peaks at 4.10 eV. Of that relaxation, 0.41 eV is the correction for the cell's size, mostly for the ions' polarisation beyond it. The motion and its forces are only those within the cell. By the forces that set off that motion, the phonons' mean energy is 78 meV, and so the Huang–Rhys factor is 18. That makes the band 0.78 eV wide at half its height in the cold, and 0.82 eV at 300 K. The two states' parabolas cross 3.0 eV up, which is the classical barrier to capture without light. Any error in HSE06's gap passes into these energies. Stiff modes rule the phonons' mean energy, and far softer ones the atoms' motion, so that Huang–Rhys factor can't be trusted. The electron is taken from its band's edge, though by this method it first traps itself in this crystal, by 0.84 eV, which would lower the zero-phonon line by as much. In our tests in GaN, this method's emission peaks were 0.15 to 0.9 eV too low.", "By this method a hole also traps itself in the perfect crystal, by 0.73 eV, so no more than the rest of its depth binds it to the defect.", "O₂ is taken as no richer than at 1000 K and 1 bar, and all else is at 0 K. With the Fermi level less than 3.96 eV below the conduction-band bottom its energy is below zero, so it would form until it had pushed the Fermi level back.", "Only the nearest neighbours are listed, so longer bonds may be left out. HSE06 often makes so wide a gap too narrow, by a few tenths of an eV or, in the widest, by over 2 eV, so levels may lie further from one edge or both than is given, and one just inside the true gap may be missed. The edges' error also passes into the formation energies of charged states, and of those with a shallow or localised carrier.", "The remaining notes are on the crystal's structure and ground state.", "The crystal's relaxation began in space group R3c with 20 atoms in the primitive cell, and ended within 0.03 Å of the higher symmetry of space group R-3c."]}, "run_times": {"this_property": ["Our DFT code, r²SCAN single point, 7 runs: from 16 s (20 atoms, 49 k-points) to 54 s (80 atoms, 1 k-point, spin-polarised) on 4 vCPUs (Intel Xeon), summing to 3.3 min.", "Our DFT code, HSE06 single point with band energies (20 atoms, 25 k-points, bands at 1 k-point): 49 s on 16 vCPUs (AMD EPYC).", "Our DFT code, r²SCAN single point with band energies, 2 runs (20 atoms, 100 k-points): 16 s (bands at 4 k-points) and 35 s (bands at 14 k-points) on 4 vCPUs.", "Our DFT code, r²SCAN DFPT Γ-point phonons, permittivity and Born charges with their ground state (20 atoms, 49 k-points, further k-points of its own for the field's response): 3.3 min on 4 vCPUs (Intel Xeon 6975P-C).", "pydefect, finite-size charge corrections, 16 runs: 2 to 5 s each on 4 vCPUs (AMD EPYC), summing to 40 s.", "Its runs, timed or not, include those on the perfect crystal, and any on an element, but not those behind its hull of competing phases."]}}